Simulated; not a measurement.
{"formula": "CrFeRh", "space_group": "I4mm", "property": "electric field gradients and quadrupole couplings", "method": {"name": "r²SCAN", "program": "dft", "known_error": "In our tests on 74 crystals, none a known magnet or with a U, 83 quadrupole couplings lay typically 10% from the measured ones, but small ones can be far off, and in four salts with nearly degenerate d orbitals Fe's Mössbauer splittings were mostly 1.6 to 3 times too large."}, "notes": ["The gradients are for atoms at rest. Vzz is the tensor's principal value of largest size. A coupling is the size of eQVzz/h, for the isotope's tabulated quadrupole moment Q (Stone, IAEA, INDC(NDS)-0833, 2021).", "The gradients are those of the magnetic state, whose order, uneven filling of the orbitals or slight distortion can give a site a gradient or an asymmetry that the structure's symmetry forbids. Where it makes a site's atoms differ, the largest is given. An NQR line leaves out the hyperfine field of that order, which would split it.", "The remaining notes are on the crystal's structure and ground state.", "r²SCAN puts the magnetic metals Cr, Fe and Co too low in energy beside many of their compounds, so one that has been made can seem unstable, most of all where that element is among its competing phases.", "r²SCAN can give a metal moments that are too large, or that the real one lacks, and can choose the wrong order.", "r²SCAN's large moments on Cr made several metals' volumes over 5% too large in our tests."], "caution": "Some of these results are doubtful; see the notes after them.", "values": {"sites": {"Cr": {"Vzz_1e21_V_per_m2": -0.26, "asymmetry": 0.0, "Vzz_axis": "along c (towards a neighbouring Rh)", "isotope": "53Cr", "quadrupole_coupling_size_MHz": 0.931, "highest_NQR_line_MHz": 0.465}, "Fe": {"Vzz_1e21_V_per_m2": 1.04, "asymmetry": 0.0}, "Rh": {"Vzz_1e21_V_per_m2": 1.21, "asymmetry": 0.04}}}, "structure": {"cell": {"a": 3.055, "c": 8.607}, "sites": [["Cr", "2a", 0, 0, 0], ["Fe", "2a", 0, 0, 0.3495], ["Rh", "2a", 0, 0, 0.6822]], "relaxed_in": "r²SCAN", "starting_structure": "a calculated one from the Alexandria database"}, "ground_state": {"method": "r²SCAN", "program": "dft", "energy_above_hull_meV_per_atom": 135, "magnetic_order": "antiferromagnetic"}, "notes_on_the_results": {"notes": ["By Löwdin's projections, Cr's d orbitals hold 5.03 electrons, and dxy + dx²−y² − (dxz + dyz)/2 − dz² is +0.03, with z along the axis of Vzz. These counts move charge from anions to cations, so they compare only between sites with like neighbours, and to about 0.03 electron. A positive imbalance makes Vzz more positive, but uneven p orbitals, which aren't counted, often outweigh it.", "At Fe and Rh, a coarser mesh of k-points may change the gradient by up to a quarter, or by 0.04 × 10²¹ V/m² where it is small.", "The remaining notes are on the crystal's structure and ground state.", "The crystal's relaxation moved far from the starting structure.", "The crystal's relaxation began in space group Imm2 with 3 atoms in the primitive cell, and ended within 0.03 Å of the higher symmetry of space group I4mm.", "The ground state leaves out spin–orbit coupling, which is strong on Rh, and can change or remove the moments, and with them the order and any gap."]}, "run_times": {"this_property": ["r²SCAN single point with electric field gradients, 2 runs (6 atoms, spin-polarised): 39 s (2,250 k-points) and 75 s (5,040 k-points) on 16 vCPUs (AMD EPYC).", "r²SCAN single point (6 atoms, 1,056 k-points, spin-polarised): 70 s on 4 vCPUs (AMD EPYC).", "Together these used 35 vCPU-minutes."]}}